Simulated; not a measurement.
{"material": "amorphous SiO₂/largely crystalline HfO₂ with an oxide layer of 50% P and 50% W", "family": "dipole layers between amorphous silica and largely crystalline hafnia", "design": {"dopant": "W", "codopant": "P", "share": 50}, "added_cations_1e14_per_cm2": {"P": 3.63, "W": 3.63}, "method": "Learned potentials made this structure. NEP89 quenched the two films, and PET-MAD relaxed them, and then, with every mass set to 25 u, melted the middle of the stack at 5000 K, held it at 3200 K for 4.5 ps, cooled it to 1400 K in 9 ps and then to 100 K, and relaxed it. r²SCAN at 500 eV (PAW, Γ point, dipole correction) then relaxed it for up to 12 steps, towards 0.12 eV/Å. Atoms tagged 0 stayed where the potentials put them, and those tagged 2 moved as one body. The undoped stacks' and crystalline oxides' values were calculated beforehand in the DFT code, with the same PAW files. A threshold shift is the vacuum step of a blank, which is the same stack with a layer of HfO₂, less this stack's. In trials with P alone, no chain of bonds joined the silica to the hafnia in 3 of 16 cells. The shift of such a cell is that of two separate faces with the oxide between them, and not of a bonded gate stack.", "check_against_measurements": "This method missed its check: for six elements, differences between mean shifts were 0.32 V off, where 0.25 was allowed and predicting no change gives 0.44. That supports a large change's direction, and not its size. The other quantities are unchecked. No measured shift was compared for P. No measured shift was compared for W.", "limits": "There is no silicon channel, gate metal or fixed charge, and the layer was put at the interface by hand. The potentials have no explicit long-range electrostatics. PET-MAD's energies favour large dipoles more than r²SCAN's do, so it probably exaggerates differences between layers. The slab's free faces can set its gap. The melt's height is fixed by an assumed volume for each oxide, which the added thickness mostly repeats.", "note": "This is one small glass. Its step scatters from glass to glass by 0.6 to 1.2 V, depending on the layer, so only the mean of many is a prediction. A state's shares are as the DFT code divides it among the atoms, and another division would give other shares.", "zero_of_the_shifts": "The blank only adds HfO₂ to HfO₂, which should shift nothing, yet its vacuum step lies 0.26 ± 0.05 V from that of the stack with no layer, for an unknown cause. So the zero of these shifts is unsure by about that much, and those from the blank were mostly more negative than the measured ones.", "threshold_shift_of_all_cells_V": {"mean": -0.335, "standard_error": 0.097, "cells": 124, "mean_from_the_stack_with_no_layer": -0.058}, "r2SCAN": {"vacuum_step_hafnia_less_silica_eV": -1.335, "slab_gap_eV": 3.426, "highest_filled_state_shares": {"Si": 0.0, "O": 0.97, "Hf": 0.02, "W": 0.01, "P": 0.01}, "lowest_empty_state_shares": {"Si": 0.0, "O": 0.43, "Hf": 0.05, "W": 0.52, "P": 0.01}, "threshold_shift_V": -0.038, "largest_force_left_eV_per_angstrom": 0.695, "dopants": {"P": {"effective_coordination_number": 3.94, "oxygen_bond_angstrom": 1.534, "share_of_its_oxygens_on_Si": 0.19, "share_of_its_oxygens_on_Hf": 0.44}, "W": {"effective_coordination_number": 4.13, "oxygen_bond_angstrom": 1.814, "share_of_its_oxygens_on_Si": 0.16, "share_of_its_oxygens_on_Hf": 0.47}}, "Si_O_Si_bridges": 45, "oxygens_on_one_Si": 6, "O_O_bonds": 0}, "structure_from_the_learned_potentials": {"cell_angstrom": [10.5, 10.5, 31.0], "elements": "Si Si Si O Si O Si O O O O Si Si Si Si O O Si O Si Si O O Si O Si O O Si O O Si O Si O Si Si O Si Si Si O O O O O O O O Si O O O O Si O O O O O O O O O O O O O O O O O O Hf Hf O O O O O O O O O Hf O O O O O O O O Hf O O O Hf O Hf O O Hf O Hf Hf Hf O O O Hf O O Hf Hf O O Hf O O Hf Hf O O O Hf Hf O O Hf Hf O Hf O O O O Hf Hf O O Hf O O O O O O O O W W O O O P O W O O O O O W P O O O P O P O O O", "tags": "101111000111011101011101101001101000010001110000010101001001000001010111211112112111222122212111221211221122222222112222112121111211212112121221111111111111111111111111111111", "positions_angstrom": [[2.979, 7.177, 11.411], [4.583, 10.281, 6.416], [5.599, 6.142, 11.298], [0.792, 0.4, 11.332], [9.794, 10.373, 11.086], [8.475, 3.889, 10.378], [7.96, 3.932, 8.802], [3.571, 0.845, 5.658], [2.392, 4.998, 7.92], [7.194, 7.854, 17.23], [5.939, 6.94, 9.938], [8.394, 6.481, 12.281], [2.43, 1.911, 6.175], [5.578, 2.07, 13.248], [4.593, 3.206, 10.709], [3.074, 0.597, 10.139], [4.439, 0.126, 8.019], [1.959, 4.443, 12.042], [9.932, 1.533, 7.674], [9.494, 3.895, 11.667], [8.658, 1.352, 13.326], [4.44, 6.974, 12.069], [4.771, 2.489, 9.196], [2.307, 10.373, 11.354], [5.358, 4.608, 10.83], [3.667, 1.329, 8.82], [3.204, 6.589, 9.914], [2.744, 3.464, 5.747], [8.448, 7.494, 6.973], [9.344, 1.193, 14.803], [2.831, 0.574, 12.728], [3.612, 7.319, 6.703], [1.98, 6.092, 12.08], [7.721, 10.218, 6.234], [0.664, 5.128, 6.054], [2.115, 6.365, 8.751], [6.062, 6.389, 8.441], [9.366, 2.534, 12.517], [2.249, 4.91, 6.295], [8.604, 1.15, 8.528], [9.87, 1.815, 6.07], [3.068, 3.611, 11.15], [10.08, 8.91, 10.489], [8.844, 6.775, 10.741], [9.361, 3.34, 5.733], [0.924, 1.578, 5.606], [7.606, 2.42, 8.343], [9.434, 7.773, 8.25], [8.337, 8.736, 5.932], [9.894, 7.489, 9.751], [4.711, 6.505, 7.581], [5.283, 2.065, 11.651], [7.852, 10.403, 7.847], [7.125, 1.771, 13.539], [9.651, 4.77, 6.476], [9.295, 4.494, 8.049], [0.702, 6.554, 9.532], [6.132, 10.405, 5.889], [3.072, 6.178, 5.647], [9.18, 5.127, 12.681], [4.128, 8.732, 6.117], [7.008, 7.414, 7.666], [8.808, 6.131, 6.142], [6.715, 4.896, 8.431], [2.352, 7.602, 7.712], [8.935, 10.489, 12.472], [8.712, 0.802, 5.491], [2.501, 8.748, 11.426], [2.51, 1.845, 7.802], [9.0, 0.811, 10.038], [6.842, 6.114, 12.275], [0.573, 4.001, 11.324], [8.649, 1.611, 25.436], [2.992, 6.606, 21.3], [8.794, 10.219, 21.294], [9.549, 7.11, 19.434], [6.667, 0.14, 20.739], [8.619, 3.362, 23.481], [1.475, 3.626, 18.944], [9.264, 3.121, 19.524], [0.964, 8.597, 25.509], [4.856, 8.922, 21.618], [7.31, 8.45, 21.299], [4.501, 5.035, 21.936], [4.773, 5.099, 23.966], [8.652, 8.603, 25.445], [8.616, 10.35, 23.489], [4.291, 6.24, 19.857], [5.893, 3.352, 23.669], [3.403, 1.604, 25.448], [8.622, 6.861, 23.48], [3.952, 0.372, 19.686], [0.649, 6.855, 23.68], [2.895, 3.245, 21.491], [9.99, 10.036, 19.779], [9.715, 5.082, 21.758], [3.405, 8.594, 25.436], [7.363, 6.852, 25.062], [1.814, 1.59, 21.366], [10.029, 5.107, 23.967], [6.239, 0.85, 18.09], [7.199, 5.158, 21.814], [7.358, 3.357, 25.062], [3.37, 6.833, 23.488], [8.511, 6.648, 21.259], [3.051, 0.064, 21.358], [10.029, 8.602, 23.978], [3.364, 10.356, 23.491], [3.364, 3.343, 23.482], [3.403, 5.09, 25.442], [10.03, 1.605, 23.974], [0.962, 1.605, 25.504], [0.96, 5.105, 25.5], [7.36, 10.354, 25.07], [8.38, 6.386, 17.821], [7.31, 6.016, 19.549], [0.641, 3.355, 23.683], [2.114, 10.35, 25.079], [6.214, 8.6, 25.493], [0.642, 10.352, 23.696], [8.47, 3.439, 21.466], [5.803, 4.862, 20.342], [6.208, 5.103, 25.491], [6.662, 2.92, 20.802], [8.65, 5.111, 25.432], [6.155, 9.601, 17.267], [5.424, 1.725, 19.644], [4.869, 5.466, 17.632], [3.972, 3.547, 19.758], [2.112, 6.846, 25.072], [3.029, 5.118, 18.545], [5.171, 3.522, 16.138], [4.772, 1.604, 23.971], [1.947, 4.987, 21.484], [6.21, 1.61, 25.495], [9.343, 1.59, 21.826], [9.835, 8.459, 21.798], [4.781, 8.598, 23.969], [0.611, 8.357, 19.771], [5.888, 10.354, 23.685], [6.092, 3.521, 18.512], [2.113, 3.351, 25.07], [5.895, 6.849, 23.671], [4.431, 1.663, 21.839], [2.161, 4.062, 13.611], [9.163, 7.06, 16.011], [6.562, 6.58, 14.887], [8.688, 10.381, 16.89], [2.856, 1.971, 14.89], [0.583, 10.378, 15.998], [3.52, 4.13, 14.96], [7.721, 7.78, 15.108], [8.555, 7.684, 13.371], [10.169, 1.965, 16.985], [5.838, 8.78, 19.249], [6.07, 9.169, 20.676], [4.136, 9.479, 17.078], [2.413, 10.07, 16.904], [6.774, 9.359, 15.276], [1.871, 6.575, 19.352], [9.943, 4.862, 17.505], [2.449, 1.113, 17.588], [4.865, 0.775, 14.014], [10.398, 3.336, 18.207], [9.76, 0.612, 16.192], [2.653, 4.37, 16.601], [7.233, 4.916, 16.891], [1.557, 8.994, 18.064], [3.313, 0.737, 14.184], [3.929, 5.745, 14.72], [5.852, 4.352, 17.218], [4.87, 3.424, 13.722], [2.137, 8.613, 21.137], [2.871, 9.983, 14.94]]}, "structure_after_r2SCAN": {"cell_angstrom": [10.5, 10.5, 31.0], "elements": "Si Si Si O Si O Si O O O O Si Si Si Si O O Si O Si Si O O Si O Si O O Si O O Si O Si O Si Si O Si Si Si O O O O O O O O Si O O O O Si O O O O O O O O O O O O O O O O O O Hf Hf O O O O O O O O O Hf O O O O O O O O Hf O O O Hf O Hf O O Hf O Hf Hf Hf O O O Hf O O Hf Hf O O Hf O O Hf Hf O O O Hf Hf O O Hf Hf O Hf O O O O Hf Hf O O Hf O O O O O O O O W W O O O P O W O O O O O W P O O O P O P O O O", "tags": "101111000111011101011101101001101000010001110000010101001001000001010111211112112111222122212111221211221122222222112222112121111211212112121221111111111111111111111111111111", "positions_angstrom": [[2.994, 7.076, 11.414], [4.583, 10.281, 6.416], [5.658, 6.107, 11.32], [0.837, 0.351, 11.34], [9.85, 10.344, 11.015], [8.51, 3.865, 10.364], [7.96, 3.932, 8.802], [3.571, 0.845, 5.658], [2.392, 4.998, 7.92], [7.202, 7.049, 17.336], [5.934, 6.911, 9.945], [8.483, 6.439, 12.352], [2.43, 1.911, 6.175], [5.654, 1.879, 13.197], [4.669, 3.16, 10.73], [3.095, 0.56, 10.137], [4.439, 0.126, 8.019], [2.005, 4.338, 12.067], [9.932, 1.533, 7.674], [9.522, 3.813, 11.655], [8.714, 1.193, 13.241], [4.444, 6.86, 12.088], [4.771, 2.489, 9.196], [2.338, 10.275, 11.328], [5.47, 4.546, 10.903], [3.667, 1.329, 8.82], [3.213, 6.504, 9.914], [2.744, 3.464, 5.747], [8.448, 7.494, 6.973], [9.526, 0.918, 14.646], [2.862, 0.332, 12.75], [3.612, 7.319, 6.703], [2.005, 5.988, 12.104], [7.721, 10.218, 6.234], [0.664, 5.128, 6.054], [2.115, 6.365, 8.751], [6.062, 6.389, 8.441], [9.36, 2.426, 12.465], [2.249, 4.91, 6.295], [8.604, 1.15, 8.528], [9.87, 1.815, 6.07], [3.146, 3.556, 11.18], [10.161, 8.926, 10.365], [8.941, 6.806, 10.828], [9.361, 3.34, 5.733], [0.924, 1.578, 5.606], [7.606, 2.42, 8.343], [9.434, 7.773, 8.25], [8.337, 8.736, 5.932], [9.921, 7.474, 9.743], [4.711, 6.505, 7.581], [5.39, 1.971, 11.596], [7.852, 10.403, 7.847], [7.193, 1.582, 13.546], [9.651, 4.77, 6.476], [9.295, 4.494, 8.049], [0.706, 6.52, 9.523], [6.132, 10.405, 5.889], [3.072, 6.178, 5.647], [9.185, 5.021, 12.676], [4.128, 8.732, 6.117], [7.008, 7.414, 7.666], [8.808, 6.131, 6.142], [6.715, 4.896, 8.431], [2.352, 7.602, 7.712], [8.934, 10.348, 12.359], [8.712, 0.802, 5.491], [2.511, 8.643, 11.368], [2.51, 1.845, 7.802], [9.051, 0.828, 10.02], [6.906, 6.225, 12.28], [0.615, 3.896, 11.356], [8.519, 0.559, 25.397], [2.854, 5.698, 21.265], [8.636, 9.167, 21.259], [9.536, 6.107, 19.402], [6.508, -0.954, 20.711], [8.489, 2.309, 23.442], [1.441, 2.654, 18.712], [9.283, 2.209, 19.505], [0.834, 7.545, 25.47], [4.704, 7.854, 21.648], [7.153, 7.358, 21.271], [4.415, 3.92, 21.893], [4.643, 4.047, 23.927], [8.522, 7.551, 25.406], [8.486, 9.298, 23.45], [4.205, 5.328, 19.941], [5.763, 2.3, 23.63], [3.273, 0.551, 25.409], [8.492, 5.809, 23.441], [3.863, -0.658, 19.636], [0.519, 5.803, 23.641], [2.897, 2.264, 21.422], [9.773, 9.035, 19.711], [9.635, 4.045, 21.744], [3.274, 7.542, 25.397], [7.233, 5.8, 25.023], [1.758, 0.631, 21.273], [9.899, 4.055, 23.928], [6.127, -0.307, 18.04], [7.112, 4.126, 21.733], [7.227, 2.304, 25.023], [3.24, 5.78, 23.449], [8.458, 5.621, 21.209], [2.944, -0.915, 21.31], [9.899, 7.55, 23.94], [3.233, 9.304, 23.452], [3.234, 2.291, 23.443], [3.272, 4.038, 25.403], [9.9, 0.552, 23.935], [0.832, 0.553, 25.465], [0.83, 4.053, 25.461], [7.23, 9.302, 25.031], [8.358, 5.497, 17.779], [7.304, 5.012, 19.5], [0.511, 2.302, 23.644], [1.984, 9.298, 25.04], [6.084, 7.548, 25.454], [0.512, 9.3, 23.657], [8.377, 2.407, 21.423], [5.722, 3.867, 20.249], [6.078, 4.051, 25.452], [6.598, 1.888, 20.703], [8.52, 4.059, 25.394], [5.741, 8.456, 17.324], [5.356, 0.682, 19.562], [4.96, 4.435, 17.936], [3.978, 2.511, 19.68], [1.982, 5.794, 25.034], [2.947, 4.218, 18.579], [5.077, 2.826, 16.081], [4.642, 0.552, 23.933], [1.923, 3.994, 21.123], [6.08, 0.557, 25.456], [9.208, 0.536, 21.783], [9.682, 7.443, 21.779], [4.65, 7.546, 23.93], [0.526, 7.448, 19.558], [5.758, 9.301, 23.646], [6.158, 2.368, 18.335], [1.983, 2.298, 25.032], [5.765, 5.797, 23.632], [4.352, 0.627, 21.797], [2.226, 3.91, 13.629], [9.298, 6.488, 16.232], [7.049, 5.874, 14.845], [8.838, 9.355, 16.023], [2.902, 1.649, 14.886], [0.757, 9.782, 15.482], [3.578, 3.795, 14.966], [7.886, 7.276, 15.291], [8.734, 7.504, 13.561], [10.075, 0.876, 17.011], [5.572, 7.66, 19.292], [5.908, 8.079, 20.684], [3.772, 8.271, 16.96], [2.277, 9.244, 16.696], [6.451, 8.469, 15.434], [1.82, 5.758, 19.195], [9.838, 3.87, 17.367], [2.516, 0.21, 17.486], [4.957, 0.562, 13.904], [10.321, 2.372, 18.102], [9.876, -0.119, 15.759], [2.665, 3.892, 16.592], [7.189, 4.053, 16.859], [1.211, 8.305, 17.825], [3.426, 0.446, 14.178], [4.125, 5.393, 14.952], [5.864, 3.399, 17.234], [4.918, 3.213, 13.688], [1.975, 7.682, 21.023], [3.212, 9.629, 14.917]]}, "run_times": ["melt and quench of 2 cells with the learned potential PET-MAD, 64 runs (174 atoms): 2,220 to 6,675 s each on 4 vCPUs (AMD EPYC, Intel Xeon).", "r²SCAN relaxation, 128 runs (174 atoms): 137 to 687 s each on 16 vCPUs (AMD EPYC, Intel Xeon).", "HSE06 single point, 4 runs (174 atoms): 412 to 804 s each on 16 vCPUs (AMD EPYC, Intel Xeon)."]}